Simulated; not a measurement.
{"formula": "Hf3NbAl8", "space_group": "R3m", "property": "plasma frequency and Fermi velocity", "method": {"name": "r²SCAN", "program": "The DFT code and BoltzTraP2 26.3.1", "known_error": "In our tests on 28 metals, its plasma frequencies missed the measured ones by 13% in the median and were mostly too high, most of all in the magnets Fe and FeSn, at 1.7 and 2.6 times the measured."}, "notes": ["BoltzTraP2 interpolated the bands from 290 irreducible k-points. The sums over the Fermi surface are at 300 K, without spin–orbit coupling. The plasma frequency is Drude's, unscreened. All electrons are taken to have one mean free path λ, which isn't calculated. Correlations that make electrons heavier are left out."], "values": {"plasma_frequency_eV": 3.3, "rms_fermi_velocity_1e5_m_per_s": 4.0, "resistivity_times_mean_free_path_1e-16_ohm_m2": 20.0, "lowest_plasma_frequency_eV": 3.25, "highest_plasma_frequency_eV": 3.41, "resistivity_times_mean_free_path_along_best_axis_1e-16_ohm_m2": 19.5, "resistivity_times_mean_free_path_along_worst_axis_1e-16_ohm_m2": 20.2}, "structure": {"cell": {"a": 5.218, "c": 25.581}, "sites": [["Hf", "3a", 0, 0, 0], ["Hf", "3a", 0, 0, 0.126], ["Hf", "3a", 0, 0, 0.5024], ["Nb", "3a", 0, 0, 0.6255], ["Al", "3a", 0, 0, 0.3134], ["Al", "3a", 0, 0, 0.8137], ["Al", "9b", 0.1664, 0.8336, 0.8971], ["Al", "9b", 0.1665, 0.8335, 0.3964]], "relaxed_in": "r²SCAN", "starting_structure": "a calculated one from the Alexandria database"}, "ground_state": {"method": "r²SCAN", "program": "dft", "energy_above_hull_meV_per_atom": 32, "magnetic_order": "none"}, "notes_on_the_results": {"notes": ["The plasma frequency is 3.25 eV in the ab plane and 3.41 along c, with a root mean square of 3.30. On their own k-mesh, these sums have 0.44 states per eV and atom at the Fermi level.", "The resistivity times λ is 20.2 × 10⁻¹⁶ Ω m² in the ab plane and 19.5 along c, with a harmonic mean of 20.0."]}, "run_times": {"this_property": ["r²SCAN single point with band energies (12 atoms, 256 k-points, bands at 48 k-points): 26 s on 4 vCPUs (AMD EPYC).", "r²SCAN single point with band energies, 4 runs (12 atoms, 256 k-points): from 13 s (bands at 132 k-points) to 27 s (bands at 320 k-points) on 16 vCPUs (AMD EPYC), summing to 81 s.", "BoltzTraP2, band interpolation and Boltzmann transport, 3 runs (12 atoms, 5 bands): from 3 s (48 irreducible k-points) to 4 s (290 irreducible k-points) on 4 vCPUs (AMD EPYC), summing to 11 s.", "Together these used 24 vCPU-minutes."]}}